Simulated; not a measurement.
{"formula": "VRhIr", "space_group": "Cmcm", "property": "magnetic ground state among collinear orders", "method": {"name": "r²SCAN", "program": "dft", "known_error": "On metals of V to Ni other than oxides and halides in our tests, it told rightly whether a magnet has a net moment or is an antiferromagnet in 82 of 96, made strong magnets' net moments 14% too large on average, and gave moments to 13 of 22 that have no magnetic order. Its competing phases and elements may have used any of our builds. Put on one zero, their energies agreed within 0.13 meV per atom in nine of ten, but about one magnetic run in fifty ended in another state."}, "notes": ["The values leave out spin–orbit coupling."], "values": {"magnetic_order": "none", "kind_of_order_is_decided_in_this_method": true, "net_moment_μB_per_formula_unit": 0.0}, "structure": {"cell": {"a": 2.74, "b": 13.879, "c": 4.295}, "sites": [["V", "4c", 0, 0.1088, 0.25], ["Rh", "4c", 0, 0.7725, 0.25], ["Ir", "4c", 0, 0.4411, 0.25]], "relaxed_in": "r²SCAN", "starting_structure": "a calculated one from the Alexandria database"}, "ground_state": {"method": "r²SCAN", "program": "dft", "energy_above_hull_meV_per_atom": 79}, "notes_on_the_results": {"notes": ["No lower state came from starting with parallel or opposed spins."]}}